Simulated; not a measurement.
{"formula": "Sr2MgIn12", "space_group": "P4/nbm", "property": "orbital make-up of the electronic states", "method": {"name": "r²SCAN, with Löwdin's projections of the states", "program": "our DFT code", "known_error": "In our tests on 61 crystals, our DFT code and VASP agreed within 0.05 eV on a centre and 1 point on a share nine times in ten, but another choice of orbitals often changes a share by 10 to 60% of itself, and typically moves a centre by 0.1 eV, or by 0.3 for an early metal's d and 0.7 for a metal's p."}, "notes": ["Our DFT code projects the states on free atoms' orbitals, made orthogonal by Löwdin's method, and our own script averages over energy, so counts and shares are approximate.", "A shell's centre is the mean energy of the middle 80% of its filled states, over all its element's atoms, and its marks are the means around their 10% and 90% points. Its count includes its share of the bonds, so a formally empty shell has one too.", "Energies are from the Fermi level, and states are counted down to −17 eV. A shell may have gaps between its marks, so its centre is a mean and needn't be a level. Weight in a distant band can pull a mark far out, and the centre too.", "Densities of states are of both spins, and are converged to about 5%, except beside narrow peaks and in dips. Those at the Fermi level are averaged over about 0.1 eV, so beside a steep edge they take in its tail.", "The rest of the states lies in shells that aren't named, such as most elements' outer s, or in no orbital, as between the atoms. Most metals' empty p shells aren't projected on, so their neighbours' counts and shares take in part of that weight.", "The empty d shell of Sr is projected on for the shares, and not for the counts.", "The d shell of Sr is wide enough to take in part of the neighbours' states, so its weight at the Fermi level can be too high.", "These states are calculated without spin–orbit coupling, which would split In 5p."], "values": {"filled_shells": {"In 5s": {"electrons_per_atom": 1.2, "centre_eV": -5.47, "lower_mark_eV": -8.4, "upper_mark_eV": -1.8}, "In 5p": {"electrons_per_atom": 2.2, "centre_eV": -2.87, "lower_mark_eV": -7.0, "upper_mark_eV": -0.6}}, "states_at_the_fermi_level_per_eV_per_atom": 0.21, "mean_states_per_eV_per_atom_in_ranges_from_the_fermi_level": {"−1.5 to 0 eV": 0.44, "−0.3 to 0 eV": 0.35, "0 to 0.3 eV": 0.25, "0 to 1.5 eV": 0.41}, "shares_at_the_fermi_level_percent": {"In 5p": 67, "In 5s": 16, "Sr 4d": 13, "the rest": 4}, "states_at_the_fermi_level_per_eV_per_atom_of_its_element": {"Sr 4d": 0.2, "In 5s": 0.043, "In 5p": 0.18}}, "structure": {"origin_choice": 2, "cell": {"a": 6.988, "c": 17.382}, "sites": [["Sr", "4h", 0.75, 0.25, 0.2469], ["Mg", "2c", 0.75, 0.25, 0], ["In", "4g", 0.25, 0.25, 0.1842], ["In", "4g", 0.25, 0.25, 0.346], ["In", "8m", 0.0002, 0.9998, 0.0895], ["In", "8m", 0.0819, 0.9181, 0.5699]], "relaxed_in": "r²SCAN", "starting_structure": "a calculated one from the Alexandria database"}, "ground_state": {"method": "r²SCAN", "program": "our DFT code", "energy_above_hull_meV_per_atom": 19, "magnetic_order": "none"}, "notes_on_the_results": {"notes": ["Within 1.5 eV of the Fermi level the density of states, per eV and atom and averaged over about 0.1 eV, is highest (0.57) at −1.10 eV. It stays above half of that from −2.93 to −0.08 eV, which reaches beyond those 1.5 eV. Within 1.5 eV of the Fermi level it is lowest (0.19) at +0.05 eV."]}, "run_times": {"this_property": ["Our DFT code, r²SCAN single point with density of states, 2 runs (30 atoms, 75 k-points, 400-point k-mesh for the density of states): 2.2 to 2.8 min each on 16 vCPUs (Intel Xeon).", "Of these, the runs added for the analysis of the shells (methods run: r²SCAN) used 44 vCPU-minutes.", "Of these, the runs added for the analysis of the Fermi level (methods run: r²SCAN) used 35 vCPU-minutes.", "A calculation may also rest on runs that weren't added for it."]}}